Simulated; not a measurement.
{"formula": "Y8Si3SeS4", "space_group": "R-3m", "property": "optical response and colour of a metal", "method": {"name": "r²SCAN", "program": "dft", "known_error": "In our tests on 21 metals, its reflectance near 633 nm missed the measured one by 4 percentage points in the median, but by 19 to 28 in copper, TiN and AuAl₂, and in an earlier test by 38 in VN."}, "notes": ["The spectrum is that of independent particles, without local fields or spin–orbit coupling. The free electrons' damping isn't calculated, but taken as 0.1 eV. The transitions between bands are smeared by 0.1 eV, and their lifetimes, which would smooth peaks and dips, are left out.", "A reflectance is a flat surface's at normal incidence, and the colour is that of its mirror reflection in daylight. They and ε are means over polarisations. The film is free-standing and has that mean ε, and the sunlight is AM1.5G. The sphere is far smaller than the wavelength, and a value for a range is a mean over photon energy.", "The lowest plasmon is taken as the first energy at which ε₁ rises through zero with an ε₂ under 2, or under 5 if that zero is sharp. The strongest peak of energy loss can lie far higher. Over 8 eV ε₁ often grazes zero, so the plasmon can be many eV wide, and another zero could have counted. Its energy hasn't been tested against measurement."], "values": {"unscreened_plasma_energy_of_free_electrons_eV": 3.67, "polarisation_of_plasmon_and_onset": "none, as they are those of the mean ε", "lowest_plasmon_eV": 16.74, "interband_onset_eV": null, "reflectance_percent": {"450 nm": 31, "550 nm": 33, "633 nm": 35, "650 nm": 35}, "permittivity_at_633_nm": {"ε1": 4.4, "ε2": 9.2}, "interband_ε2": {"0.5 eV": 6.3, "0.75 eV": 3.9, "1 eV": 6.8, "1.25 eV": 6.9, "1.5 eV": 8.3, "2 eV": 9.0, "3 eV": 7.6, "5 eV": 6.2}, "colour_CIELAB": {"L*": 64, "a*": 1, "b*": 3, "C*": 3}, "sunlight_absorbed_by_an_opaque_piece_percent": 61, "daylight_through_a_10_nm_film_percent": 46, "width_of_hyperbolic_range_eV": 0.0, "absorption_of_a_small_sphere_in_water_um2_per_um3": {"400 to 700 nm": 18, "700 to 1350 nm": 10}, "mean_interband_ε2_from_800_to_2500_nm": 6.1}, "structure": {"cell": {"a": 8.076, "c": 19.724}, "sites": [["Y", "6c", 0, 0, 0.2488], ["Y", "18h", 0.1626, 0.8374, 0.0842], ["Si", "9d", 0.5, 0, 0.5], ["Se", "3b", 0, 0, 0.5], ["S", "3a", 0, 0, 0], ["S", "9e", 0.5, 0, 0]], "relaxed_in": "r²SCAN", "starting_structure": "a calculated one from the Alexandria database"}, "ground_state": {"method": "r²SCAN", "program": "dft", "energy_above_hull_meV_per_atom": 23, "magnetic_order": "none"}, "notes_on_the_results": {"notes": ["The free electrons' plasma energy is 3.67 eV (3.7 across c and 3.6 along c). The mean ε₁ first rises through zero at 1.03 eV, but with an ε₂ of 8.2 that is too damped to count as a plasmon. The lowest zero that is sharp, or has little loss, is the plasmon at 16.74 eV.", "Up to 8 eV, the mean ε₂ of the transitions between bands has local peaks of 9.0 at 1.9 eV and 7.3 at 6.1 eV. It is already over 1 at 0.3 eV, the lowest energy that is looked at, so no onset is given. A clear window, in which it stays under 1 just above the plasmon, is looked for only where the plasmon lies under 5 eV.", "At 633 nm, depending on the polarisation, it reflects 34% across c and 37% along c, a contrast of 3 points.", "Between 0.5 and 5 eV, a small sphere of it in water absorbs with its most prominent peak at 0.92 eV, where its cross-section for each volume is 16 μm² per μm³ and ε is −3.5 + 3.6i for the polarisation that absorbs most. By 5 eV that cross-section has risen further, to 43. The sphere's plasmon needs ε₁ near −3.5 and a small ε₂.", "From 7.01 eV to 7.57 eV, ε₁ is negative for one polarisation and positive for another. But to count as hyperbolic it has to be larger in size than ε₂ in both, and no such range is 0.05 eV wide. Within that stretch it comes nearest at 7.29 eV, where ε is −0.40 + 6.2i across c and 0.38 + 6.3i along c."]}, "run_times": {"this_property": ["r²SCAN single point with independent-particle optics (16 atoms, 6×6×6 k-mesh, 216 bands, k·p interpolation between the k-points): 2.8 min on 4 vCPUs (AMD EPYC)."]}}